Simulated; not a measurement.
{"formula": "CaSi2O5", "space_group": "C2/c", "property": "spin–orbit splittings at the band edges", "method": {"name": "r²SCAN with spin–orbit coupling", "program": "dft", "known_error": "In our tests on 11 semiconductors with no atom heavier than tellurium, r²SCAN's split-off energies were typically 5% under the measured ones (in Carrier and Wei, arXiv:cond-mat/0403409), while its gaps are usually too narrow, and its spin splittings have had only one test against measurement (Sakano et al., arXiv:1205.3005)."}, "notes": ["The bands, and so the gap, were made self-consistent with spin–orbit coupling, with no atom moved.", "The crystal has an inversion, which with time reversal keeps every level twofold, so no band's spins are split.", "Coordinates of k are in the reciprocal axes of the conventional cell.", "The remaining notes are on the crystal's structure and ground state.", "The gap in r²SCAN is typically 20 to 30% too narrow, by our tests."], "values": {"r²SCAN_gap_without_the_coupling_eV": 5.84, "r²SCAN_gap_with_the_coupling_eV": 5.84, "valence_top_at": "near k = (0.42, 0, −0.21)", "conduction_bottom_at": "Γ", "valence_spin_splitting_meV": 0, "valence_spin_splitting_coefficient_α_eV_Å": 0, "conduction_spin_splitting_meV": 0, "conduction_spin_splitting_coefficient_α_eV_Å": 0}, "structure": {"cell": {"a": 6.355, "b": 8.393, "c": 6.561, "beta": 113.35}, "sites": [["Ca", "4e", 0, 0.3286, 0.25], ["Si", "4a", 0, 0, 0], ["Si", "4e", 0, 0.6858, 0.25], ["O", "4e", 0, 0.0593, 0.25], ["O", "8f", 0.0958, 0.2003, 0.6037], ["O", "8f", 0.1977, 0.4332, 0.9129]], "relaxed_in": "r²SCAN", "starting_structure": "a guess, made by putting other elements into another crystal's structure, and relaxing or resizing it with learned potentials"}, "ground_state": {"method": "r²SCAN", "program": "dft", "energy_above_hull_meV_per_atom": 61, "magnetic_order": "none"}, "notes_on_the_results": {"notes": ["Without the coupling, neither edge is a threefold level that lies clear of the other bands, so no split-off energy is given.", "The remaining notes are on the crystal's structure and ground state.", "The crystal's relaxation began in space group P-1 with 16 atoms in the primitive cell, and ended within 0.03 Å of the higher symmetry of space group C2/c."]}, "run_times": {"this_property": ["r²SCAN+SOC single point with band energies (16 atoms, 72 k-points, with a search for the band edges over many further k-points): 14 s on 16 vCPUs (AMD EPYC)."]}}